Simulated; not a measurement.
{"formula": "C32H34N4O6", "space_group": "P-1", "property": "relaxed structure and formation energy", "method": {"name": "r²SCAN+rVV10", "program": "dft", "known_error": "On molecular and organic crystals with hydrogen in our tests, none with a Hubbard U, it put 14 formation energies 0.1 eV per atom below their measured enthalpies, and made volumes 5% too small, on average. Its competing phases and elements may have used any of our builds. Put on one zero, their energies agreed within 0.13 meV per atom in nine of ten, but about one magnetic run in fifty ended in another state."}, "notes": ["The hull is built from a list of measured and predicted phases of these elements, in the same method. Most of those were relaxed by a learned potential and then loosely by DFT, which in a few left the potential's cell as it was.", "The formation energy leaves out zero-point energy, which matters with so much hydrogen.", "The cohesive energy is relative to free atoms, and not to free molecules.", "An organic compound can lie far above the hull and still keep, since its bonds change only over high barriers.", "The groups are judged by their atoms' distances, and leave out bonds to metals.", "A label such as C1 counts that element's sites, in the structure's order.", "The formation energy is relative to graphite, H₂ molecules, O₂ molecules and N₂ molecules.", "Our list of phases has no other structure of this formula, so none was compared."], "caution": "Some of these results are doubtful; see the notes after them.", "structure": {"cell": {"a": 6.849, "b": 6.975, "c": 15.209, "alpha": 77.68, "beta": 82.96, "gamma": 70.93}, "sites": [["C", "2i", 0.0055, 0.1166, 0.3457], ["C", "2i", 0.026, 0.3058, 0.8506], ["C", "2i", 0.0309, 0.7053, 0.5322], ["C", "2i", 0.0289, 0.6536, 0.2377], ["C", "2i", 0.0732, 0.725, 0.983], ["C", "2i", 0.0919, 0.147, 0.418], ["C", "2i", 0.125, 0.6787, 0.0781], ["C", "2i", 0.1918, 0.1454, 0.1189], ["C", "2i", 0.1935, 0.7617, 0.6759], ["C", "2i", 0.229, 0.5929, 0.558], ["C", "2i", 0.2377, 0.5942, 0.2569], ["C", "2i", 0.3033, 0.0245, 0.4389], ["C", "2i", 0.3327, 0.6186, 0.0979], ["C", "2i", 0.3895, 0.5761, 0.1858], ["C", "2i", 0.4242, 0.0837, 0.1177], ["C", "2i", 0.4963, 0.0254, 0.2132], ["H", "2i", 0.0262, 0.3189, 0.5264], ["H", "2i", 0.0877, 0.3337, 0.7069], ["H", "2i", 0.0925, 0.0003, 0.3065], ["H", "2i", 0.1189, 0.2766, 0.1529], ["H", "2i", 0.1328, 0.0184, 0.1522], ["H", "2i", 0.187, 0.2621, 0.8652], ["H", "2i", 0.2609, 0.7783, 0.7336], ["H", "2i", 0.3262, 0.4755, 0.521], ["H", "2i", 0.3376, 1.0022, 0.7878], ["H", "2i", 0.3797, 0.8963, 0.4035], ["H", "2i", 0.4194, 0.1497, 0.2509], ["H", "2i", 0.4517, 0.606, 0.0438], ["H", "2i", 0.4393, 0.4988, 0.3495], ["H", "2i", 0.4771, 0.212, 0.0812], ["H", "2i", 0.4633, 0.8853, 0.2499], ["H", "2i", 0.4928, 0.955, 0.0818], ["H", "2i", 0.4482, 0.4697, 0.801], ["O", "2i", 0.1318, 0.2034, 0.0268], ["O", "2i", 0.2001, 0.7032, 0.9194], ["O", "2i", 0.2845, 0.5587, 0.3433], ["N", "2i", 0.3097, 0.6181, 0.6292], ["N", "2i", 0.4, 0.067, 0.4958]], "relaxed_in": "r²SCAN+rVV10", "before_relaxation": {"source": "a measured one from the Crystallography Open Database", "space_group": "P-1", "cell": {"a": 7.048, "b": 7.351, "c": 15.499, "alpha": 78.09, "beta": 84.05, "gamma": 69.2}, "sites": [["C", "2i", 0.0054, 0.1179, 0.3508], ["C", "2i", 0.016, 0.2993, 0.852], ["C", "2i", 0.0234, 0.7071, 0.5342], ["C", "2i", 0.0397, 0.6614, 0.2344], ["C", "2i", 0.078, 0.7266, 0.9855], ["C", "2i", 0.094, 0.1477, 0.4195], ["C", "2i", 0.1299, 0.6841, 0.0793], ["C", "2i", 0.1852, 0.154, 0.1162], ["C", "2i", 0.191, 0.7631, 0.6703], ["C", "2i", 0.2189, 0.5965, 0.5596], ["C", "2i", 0.242, 0.6033, 0.2544], ["C", "2i", 0.3045, 0.0268, 0.441], ["C", "2i", 0.3322, 0.625, 0.1003], ["C", "2i", 0.3887, 0.585, 0.1865], ["C", "2i", 0.4118, 0.0963, 0.115], ["C", "2i", 0.4879, 0.043, 0.2084], ["H", "2i", 0.0289, 0.3159, 0.5136], ["H", "2i", 0.0592, 0.326, 0.7205], ["H", "2i", 0.0773, 0.0188, 0.319], ["H", "2i", 0.1222, 0.2664, 0.1457], ["H", "2i", 0.1443, 0.0448, 0.1478], ["H", "2i", 0.1523, 0.2614, 0.8646], ["H", "2i", 0.2475, 0.784, 0.7174], ["H", "2i", 0.2959, 0.4993, 0.5276], ["H", "2i", 0.3684, 0.983, 0.7938], ["H", "2i", 0.3702, 0.9181, 0.4139], ["H", "2i", 0.42, 0.1511, 0.2389], ["H", "2i", 0.4315, 0.6122, 0.0553], ["H", "2i", 0.434, 0.51, 0.3463], ["H", "2i", 0.4515, 0.2053, 0.0822], ["H", "2i", 0.46, 0.9272, 0.2391], ["H", "2i", 0.4734, 0.9838, 0.0855], ["H", "2i", 0.475, 0.4544, 0.8007], ["O", "2i", 0.1224, 0.2051, 0.0257], ["O", "2i", 0.2, 0.7041, 0.9246], ["O", "2i", 0.2891, 0.5682, 0.3407], ["N", "2i", 0.3039, 0.6207, 0.6272], ["N", "2i", 0.3992, 0.0668, 0.4954]]}}, "values": {"formation_energy_eV_per_atom": -0.178, "energy_above_hull_meV_per_atom": 197, "cohesive_energy_eV_per_atom": 4.95, "band_gap_eV": 1.75, "gap_is_direct": false, "least_direct_gap_eV": 1.79, "density_g_per_cm3": 1.41, "volume_Å3_per_atom": 8.81, "magnetic_order": "none", "covalent_groups_of_non_metals_per_formula_unit": {"C12H10N4": 1, "C10H12O3": 2}, "dimensions_of_bonding": 0, "is_polar": false, "nearest_neighbours_Å": {"H–O": 1.01, "C–H": 1.08, "C–O": 1.22, "C–N": 1.29, "C–C": 1.38}, "neighbours": {"C1, C2, C3, C4, C13 and C14": "1 H at 1.08 Å and 2 C at 1.38 to 1.40 Å (C–C–C 119 to 121°)", "C5": "2 O at 1.22 and 1.34 Å and 1 C at 1.47 Å", "C6 and C7": "3 C at 1.39 to 1.47 Å", "C8": "2 H at 1.09 Å (108° apart), 1 O at 1.44 Å and 1 C at 1.51 Å (O–C–C 108°)", "C9, C10 and C12": "1 H at 1.08 to 1.09 Å, 1 N at 1.29 to 1.34 Å and 1 C at 1.38 to 1.45 Å (N–C–C 121 to 123°)", "C11": "1 O at 1.34 Å and 2 C at 1.40 Å", "C15": "2 H at 1.09 Å (107° apart) and 2 C at 1.51 and 1.52 Å (C–C–C 111°)", "C16": "3 H at 1.09 Å and 1 C at 1.52 Å", "H1, H2, H3, H4, H5, H6, H7, H8, H9, H10, H11, H12, H14, H15, H16 and H17": "1 C at 1.08 to 1.09 Å", "H13": "1 O at 1.01 Å, facing 1 N at 1.68 Å (O–H···N 173°)", "O1": "2 C at 1.34 and 1.44 Å (115° apart)", "O2": "1 C at 1.22 Å", "O3": "1 H at 1.01 Å and 1 C at 1.34 Å", "N1": "2 C at 1.34 Å (118° apart)", "N2": "1 C at 1.29 Å and 1 N at 1.39 Å (C–N–N 112°)"}, "lowest_mixture_of_other_formulas": [{"formula": "C", "share_of_atoms": 0.388}, {"formula": "NH3·H2O", "space_group": "Pbca", "share_of_atoms": 0.368, "formation_energy_eV_per_atom": -0.675}, {"formula": "CH4", "space_group": "I-43m", "share_of_atoms": 0.165, "formation_energy_eV_per_atom": -0.258, "structure_is_from": "the Materials Project"}, {"formula": "H2O", "space_group": "R-3", "share_of_atoms": 0.079, "formation_energy_eV_per_atom": -1.067, "structure_is_from": "the Materials Project"}], "energy_above_that_mixture_meV_per_atom": 197}, "measured": ["Measured at 296 K: a = 7.048 Å, b = 7.351 Å, c = 15.499 Å, α = 78.09°, β = 84.05° and γ = 69.20° (Saikia et al., CrystEngComm, 2024; COD 7249052). The relaxed volume is 8.8% smaller. In the measured cell, the relaxed fractional coordinates put every atom but H within 0.14 Å of its measured place, and every H within 0.32 Å. A measured place of H is often rough, above all where it was found with X-rays, which hardly see H and put it too near the atom that it is bonded to."], "notes_on_the_results": {"notes": ["DFT reaches this structure both by itself and after a learned potential has taken the relaxation's first steps. No distortion of lower symmetry was looked for, except any that an order of spins or orbitals brings, so the crystal may be unstable against one.", "Its volume ends 9% smaller than in the measured structure from which it began. The calculation leaves out thermal and zero-point expansion.", "The strongest bonds, judged by their lengths, form separate C₁₂H₁₀N₄ and C₁₀H₁₂O₃ groups, and the shortest contact between those is H–N at 1.68 Å. Between atoms other than H it is O–N at 2.69 Å.", "No moments survive from a start with parallel spins.", "The band gap is indirect, from Γ to the zone-boundary point k = (0, 0.5, 0.5). The least direct gap lies at Γ. Here k is in the reciprocal axes of the conventional cell.", "In our tests on crystals of molecules, so narrow a gap in r²SCAN+rVV10 was typically 25 to 40% narrower than HSE06's, which may itself be too narrow."]}, "run_times": {"relaxation_and_ground_state": ["The learned potential PET-MAD, first guess at the structure, which DFT may not use (76 atoms): 52 s on 4 vCPUs (AMD EPYC).", "r²SCAN+rVV10 single point, 2 runs (76 atoms, 18 k-points, spin-polarised): 17 to 20 s each on 16 vCPUs (AMD EPYC).", "r²SCAN+rVV10 relaxation, 5 runs (76 atoms): from 11 s (12 k-points, 6 steps) to 43 s (18 k-points, 14 steps) on 16 vCPUs, summing to 2.0 min.", "r²SCAN+rVV10 single point with band energies, 2 runs (76 atoms, 18 k-points): 21 s (bands at 44 k-points) and 30 s (bands at 71 k-points) on 16 vCPUs (AMD EPYC).", "Together these used 58 vCPU-minutes."]}}